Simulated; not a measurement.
{"formula": "RbAuI3", "space_group": "C2/m", "property": "relaxed structure and ground state", "method": {"name": "PBE0", "program": "dft", "in_general": "The crystal is relaxed with density functional theory in a plane-wave PAW code, using PBE0, a hybrid functional with a quarter of exact exchange, with spin. DFT starts from a learned potential's guess (PET-MAD or PET-OMat) where that lies near the starting structure, and from the starting structure too where the guess goes far. A few collinear magnetic orders are tried wherever a moment survives, and the relaxation keeps the starting symmetry unless such an order lowers it. All this is at 0 K, for perfectly ordered crystals, without zero-point energy, spin–orbit coupling, a Hubbard U or long-range dispersion forces. Here r²SCAN relaxes each crystal first and searches its magnetic orders. PBE0 then relaxes it again on a coarser k-mesh, and its energy is corrected to the usual mesh by the change that r²SCAN shows between the two. In HSE06, where we tested it, that leaves an error of about 2 meV per atom in an insulator, and up to 20 in a metal. Where both functionals give a crystal no moments and a gap of over 0.15 eV, and r²SCAN shows that the coarser mesh displaces its structure, that is corrected in the same way.", "caveats": ["Here k is in the reciprocal axes of the conventional cell. PBE0 is meant for wide gaps. In our tests, those that it put under 5 eV were 0.5 eV too wide on average, though ZnO's and AgCl's were a little too narrow.", "Spin–orbit coupling, which is left out, may narrow this gap. In our tests on 207 iodides, pooled over methods from PBE and r²SCAN to hybrids and G₀W₀, it took 0.2 eV off the gap in the median, and up to 0.5."]}, "values": {"volume_Å3_per_atom": 44.76, "density_g_per_cm3": 4.92, "formation_energy_eV_per_atom": -0.774, "band_gap_eV": 2.23, "least_direct_gap_eV": 2.43, "magnetic_order": "none"}, "structure": {"cell": {"a": 13.291, "b": 7.969, "c": 9.34, "beta": 115.19}, "sites": [["Rb", "4i", 0.2143, 0, 0.7291], ["Au", "2a", 0, 0, 0], ["Au", "2d", 0, 0.5, 0.5], ["I", "4i", 0.2143, 0, 0.1287], ["I", "8j", 0.0534, 0.2662, 0.3433]], "relaxed_in": "PBE0", "starting_structure": "a measured one from the Crystallography Open Database", "before_relaxation": {"space_group": "C2/m", "cell": {"a": 13.594, "b": 7.932, "c": 8.725, "beta": 119.74}, "sites": [["Rb", "4i", 0.2328, 0, 0.7357], ["Au", "2a", 0, 0, 0], ["Au", "2d", 0, 0.5, 0.5], ["I", "4i", 0.2172, 0, 0.1493], ["I", "8j", 0.0357, 0.2656, 0.3177]]}}, "measured": ["Measured at 295 K: a = 13.594 Å, b = 7.932 Å, c = 8.725 Å and β = 119.74° (Matsushita et al., Acta Crystallographica E, 2005; COD 2206809). The relaxed volume is 9.6% larger. In the measured cell, the relaxed fractional coordinates put every atom within 0.24 Å of its measured place."], "notes_on_the_results": {"notes": ["Relaxed RbAuI₃: space group C2/m, 10 atoms in the primitive cell, 44.76 Å³ per atom, 4.92 g/cm³", "Neighbours: Rb has 9 I at 3.73 to 4.18 Å. Au1 has 2 I at 2.58 Å (180° apart) [4 more I at 3.65 Å]. Au2 has 4 I at 2.65 Å [AuI₄ square]. I1 has 1 Au at 2.58 Å and 3 Rb (1 at 3.73 and 2 at 4.18 Å). I2 has 1 Au at 2.65 Å and 3 Rb (1 at 3.90, 1 at 3.94 and 1 at 3.95 Å).", "Formation energy: −0.774 eV per atom, from bcc Rb (space group Im-3m), fcc Au (space group Fm-3m) and solid I₂ (space group Cmce).", "Magnetism: no moments.", "r²SCAN had relaxed the crystal to 42.15 Å³ per atom.", "Band gap (PBE0): 2.23 eV, indirect, from the zone-boundary point k = (1, 0, 0) to the zone-boundary point k = (0.5, 0.5, 0). The least direct gap is 2.43 eV, at the zone-boundary point k = (0.5, 0.5, 0). Spin–orbit coupling, which is left out, may narrow this gap. In our tests on 207 iodides, pooled over methods from PBE and r²SCAN to hybrids and G₀W₀, it took 0.2 eV off the gap in the median, and up to 0.5. On this structure r²SCAN's gap is 1.05 eV, and its least direct gap is 1.24 eV. Here k is in the reciprocal axes of the conventional cell. PBE0 is meant for wide gaps. In our tests, those that it put under 5 eV were 0.5 eV too wide on average, though ZnO's and AgCl's were a little too narrow."]}, "run_times": {"this_calculation": ["r²SCAN single point, 3 runs (10 atoms): from 8 s (3×3×3 k-mesh) to 20 s (128 k-points) on 4 vCPUs (Intel Xeon), summing to 46 s.", "r²SCAN single point (10 atoms, 128 k-points): 12 s on 16 vCPUs (Intel Xeon).", "r²SCAN relaxation, 3 runs (10 atoms): from 8 s (96 k-points, 2 steps) to 20 s (48 k-points, 8 steps) on 16 vCPUs, summing to 38 s.", "PBE0 relaxation, 2 runs (10 atoms, 3×3×3 k-mesh): 59 s (2 steps) and 5.0 min (7 steps) on 16 vCPUs.", "r²SCAN single point with band energies (10 atoms, 24 k-points, bands at 61 k-points): 11 s on 16 vCPUs (Intel Xeon).", "r²SCAN single point with band energies (10 atoms, 24 k-points, bands at 12 k-points): 9 s on 4 vCPUs (Intel Xeon).", "PBE0 single point with band energies (10 atoms, 36 k-points, bands at 2 k-points): 39 s on 32 vCPUs (Intel Xeon).", "Together these used 2.3 vCPU-hours."]}}